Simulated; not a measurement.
{"formula": "LiAg(BF4)2", "space_group": "P-3m1", "property": "Bader charges", "method": {"name": "r²SCAN, with Bader's analysis of the density", "program": "our DFT code", "known_error": "In our tests on over 100 crystals, our DFT code's and VASP's mean charges of an element differed by 0.01 e in the median, and by about 0.3 e at most, in perchlorates, where our DFT code's match a calculation with all the electrons."}, "notes": ["A Bader charge is not an oxidation state: in a salt it's usually smaller, and in an alloy it also counts how the atoms share the space.", "Our own script averages the atoms' charges, and gives any maximum of the density on a bond between two like atoms of a non-metal or metalloid to those atoms.", "The remaining notes are on the crystal's structure and ground state.", "r²SCAN puts Cu's and Ag's filled d levels too high, so such a compound's gap is typically 1 to 2 eV too narrow, and can close."], "structure": {"cell": {"a": 5.011, "c": 6.569}, "sites": [["Li", "1a", 0, 0, 0], ["Ag", "1b", 0, 0, 0.5], ["B", "2d", "1/3", "2/3", 0.2612], ["F", "2d", "1/3", "2/3", 0.473], ["F", "6i", 0.1809, 0.8191, 0.1897]], "relaxed_in": "r²SCAN", "starting_structure": "a calculated one from the Alexandria database"}, "values": {"mean_charges_e": {"Li": 0.93, "Ag": 0.85, "B": 2.52, "F": -0.85}, "mean_basin_volumes_Å3": {"Li": 3.0, "Ag": 18.4, "B": 1.0, "F": 14.3}}, "ground_state": {"method": "r²SCAN", "program": "our DFT code", "energy_above_hull_meV_per_atom": 4, "magnetic_order": "none"}, "notes_on_the_results": {"notes": ["The basins leave out 4% of the cell, where the density is under 0.001 electrons per bohr³."]}, "run_times": {"this_property": ["Our DFT code, r²SCAN single point with Bader charges (12 atoms, 288 k-points): 22 s on 4 vCPUs (Intel Xeon)."]}}